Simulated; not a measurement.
{"formula": "KAuP2", "space_group": "C2/c", "property": "relaxed structure and formation energy", "method": {"name": "r²SCAN", "program": "dft", "known_error": "On compounds other than oxides and halides in our tests, it missed measured formation enthalpies by 0.06 eV per atom and volumes by 1.6% on average. Its competing phases and elements may have used any of our builds. Put on one zero, their energies agreed within 0.13 meV per atom in nine of ten, but about one magnetic run in fifty ended in another state."}, "notes": ["A learned potential took the relaxation's first steps, and DFT finished it. No distortion of lower symmetry was looked for, except any that an order of spins or orbitals brings, so the crystal may be unstable against one.", "The values with spin–orbit coupling rest on a further run, with no atom moved. All the others leave it out.", "The hull is built from a list of measured and predicted phases of these elements, in the same method. Most of those were relaxed by a learned potential and then loosely by DFT, which in a few left the potential's cell as it was.", "In our tests the cohesive energies of 22 transition metals missed by 0.4 eV per atom on average, and a compound carries its elements' errors in proportion.", "The formation energy is relative to bcc K, fcc Au and black P (measured enthalpies usually start from red P or else from white P, which lies higher).", "Our list of phases has no other structure of this formula, so none was compared."], "caution": "Some of these results are doubtful; see the notes after them.", "values": {"formation_energy_eV_per_atom": -0.449, "energy_above_hull_meV_per_atom": 12, "cohesive_energy_eV_per_atom": 3.21, "band_gap_eV": 0.48, "gap_is_direct": false, "least_direct_gap_eV": 1.12, "density_g_per_cm3": 5.11, "volume_Å3_per_atom": 24.2, "magnetic_order": "none", "formation_energy_with_spin_orbit_eV_per_atom": -0.445, "band_gap_with_spin_orbit_eV": 0.51, "least_direct_gap_with_spin_orbit_eV": 1.14, "dimensions_of_bonding": 3, "is_polar": false, "nearest_neighbours_Å": {"P–P": 2.2, "Au–P": 2.37, "K–Au": 3.2}, "neighbours": {"K": "3 Au (1 at 3.20 and 2 at 3.22 Å), 2 K at 3.31 Å and 4 P (2 at 3.37 and 2 at 3.46 Å) [6 more P at 3.96 to 4.06 Å]", "Au": "2 P at 2.37 Å (175° apart) and 3 K (1 at 3.20 and 2 at 3.22 Å)", "P": "2 P at 2.20 and 2.24 Å, 1 Au at 2.37 Å and 2 K at 3.37 and 3.46 Å"}, "shortest_distances_of_other_pairs_Å": {"Au–Au": 3.41}, "lowest_mixture_of_other_formulas": [{"formula": "KAuP", "space_group": "Cmce", "share_of_atoms": 0.485, "formation_energy_eV_per_atom": -0.566, "structure_is_by_analogy": true}, {"formula": "K3P7", "space_group": "P4_1", "share_of_atoms": 0.294, "formation_energy_eV_per_atom": -0.508, "structure_is_by_analogy": true}, {"formula": "Au2P3", "space_group": "C2/m", "share_of_atoms": 0.221, "formation_energy_eV_per_atom": -0.166, "structure_is_from": "the Materials Project"}], "energy_above_that_mixture_meV_per_atom": 12}, "structure": {"cell": {"a": 6.522, "b": 12.421, "c": 5.799, "beta": 124.48}, "sites": [["K", "4e", 0, 0.185, 0.25], ["Au", "4e", 0, 0.9277, 0.25], ["P", "8f", 0.0592, 0.4195, 0.9694]], "relaxed_in": "r²SCAN", "before_relaxation": {"source": "a guess, made by putting other elements into another crystal's structure, and relaxing or resizing it with learned potentials", "space_group": "C2/c", "cell": {"a": 6.468, "b": 12.521, "c": 5.814, "beta": 123.58}, "sites": [["K", "4e", 0, 0.1844, 0.25], ["Au", "4e", 0, 0.9285, 0.25], ["P", "8f", 0.0613, 0.4211, 0.9679]]}}, "notes_on_the_results": {"notes": ["With a gap as narrow as this crystal's, r²SCAN can put the wrong valley lowest, as it does in Ge.", "The relaxed crystal is itself among the listed phases, one built by analogy with a form of NaAuP₂.", "No moments survive from a start with parallel spins.", "The band gap is indirect, from the zone-boundary point k = (0.5, 0.5, 0) to a point near k = (0.04, 1, 0.15). The least direct gap lies at the zone-boundary point k = (0.5, 0.5, 0). Here k is in the reciprocal axes of the conventional cell.", "In r²SCAN, a gap as narrow as this crystal's is often half the real one, or less."]}, "run_times": {"relaxation_and_ground_state": ["The learned potential PET-MAD, first guess at the structure, which DFT may not use (8 atoms): 16 s on 4 vCPUs (AMD EPYC).", "r²SCAN single point, 4 runs (8 atoms): from 10 s (60 k-points) to 22 s (180 k-points) on 4 vCPUs (Intel Xeon), summing to 69 s.", "r²SCAN relaxation (8 atoms, 108 k-points, 7 steps): 8 s on 16 vCPUs (Intel Xeon).", "r²SCAN single point with band energies (8 atoms, 120 k-points, bands at 175 k-points): 9 s on 16 vCPUs (Intel Xeon).", "r²SCAN single point with band energies, 2 runs (8 atoms, 120 k-points): 15 s (bands at 15 k-points) and 16 s (bands at 18 k-points) on 4 vCPUs (Intel Xeon).", "r²SCAN+SOC single point with band energies (8 atoms, 60 k-points, bands at 12 k-points): 8 s on 16 vCPUs (Intel Xeon).", "Together these used 14 vCPU-minutes."]}}